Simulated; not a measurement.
{"formula": "NaPN2", "space_group": "I-42d", "property": "effective masses", "method": {"name": "r²SCAN without spin–orbit coupling or phonons, as the bare bands' conductivity masses, averaged over each edge's carriers at 300 K", "program": "The DFT code and BoltzTraP2 26.3.1", "known_error": "In our tests against HSE06 with spin–orbit coupling, r²SCAN's mean masses were 8% off for the electrons of 12 semiconductors and 13% off for the holes of nine, which were mostly too light."}, "notes": ["A carrier's mass is the harmonic mean over directions.", "The distance to the next band is the least at one k-point, among the states within 0.1 eV of the edge.", "Coordinates of k are in the reciprocal axes of the conventional cell.", "The remaining notes are on the crystal's structure and ground state.", "The measured crystal that matches it was made under high pressure, and may be only metastable at normal pressure.", "The gap in r²SCAN is typically 20 to 30% too narrow, by our tests."], "structure": {"cell": {"a": 4.959, "c": 6.983}, "sites": [["Na", "4a", 0, 0, 0], ["P", "4b", 0, 0, 0.5], ["N", "8d", 0.3741, 0.25, 0.125]], "relaxed_in": "r²SCAN", "starting_structure": "a measured one from the Crystallography Open Database"}, "values": {"electron_mass_mₑ": 0.9, "electron_masses_by_direction_mₑ": {"in the ab plane": 1.2, "along c": 0.59}, "electron_density_of_states_mass_mₑ": 0.93, "effective_density_of_conduction_states_at_300_K_per_cm3": 2.2e+19, "conduction_bottom_at": "Γ", "distance_to_the_next_conduction_band_eV": 0.55, "hole_mass_mₑ": 2.1, "hole_masses_by_direction_mₑ": {"in the ab plane": 2.2, "along c": 1.8}, "hole_density_of_states_mass_mₑ": 6.8, "effective_density_of_valence_states_at_300_K_per_cm3": 4.5e+20, "valence_top_at": "near k = (0.37, 0.37, 0)", "distance_to_the_next_valence_band_eV": 0.0}, "ground_state": {"method": "r²SCAN", "program": "dft", "energy_above_hull_meV_per_atom": 0, "magnetic_order": "none"}, "run_times": {"this_property": ["r²SCAN single point with band energies, 7 runs (8 atoms, 5×5×5 k-mesh): from 5 s (bands at 1 k-point) to 17 s (bands at 291 k-points) on 4 vCPUs (AMD EPYC), summing to 72 s.", "BoltzTraP2, band interpolation and Boltzmann transport (8 atoms, 3 bands, 617 irreducible k-points): 51 s on 4 vCPUs (AMD EPYC).", "Together these used 8.2 vCPU-minutes."]}}